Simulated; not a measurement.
{"formula": "CaFeF4", "space_group": "C2/c", "property": "lattice thermal conductivity", "of": {"temperature_K": 600}, "method": {"name": "the phonons' Boltzmann equation with three-phonon, four-phonon and isotope scattering but none by spins, and wave-like tunnelling between branches, on forces from r²SCAN+U", "program": "The DFT code, phono3py 4.13 and FourPhonon 1.3, with our own scripts for the force constants", "known_error": "In our tests near 300 K, some in PBEsol, crystals that were too anharmonic for this method or had imaginary modes came out at 0.3 to 4 times the measured value."}, "notes": ["The crystal is taken as perfectly ordered, and any mixing of its elements on one kind of site, as in a solid solution, would usually lower the conductivity, and greatly if their masses differ widely.", "The forces are those of the ferromagnetic state that was calculated, at 0 K. Heat that the spins carry is left out, and so is their scattering of phonons. That scattering would lower the lattice's part, above all where the spins are disordered. In our test at 300 K, MnF₂, MnO and MnTe, and NiO and Fe₂O₃ with a U, came out at 0.7 to 1.4 times their measured conductivities, but Cr₂O₃ at 3.4 times.", "An element's sites are numbered in the order in which the structure lists them.", "Wavevectors q are in the reciprocal axes of the conventional cell.", "The remaining notes are on the crystal's structure and ground state.", "In our tests on five chlorides and bromides, the gap in r²SCAN with a U was up to 1.5 eV too narrow. We have tested no fluoride, whose gap may be several eV too narrow.", "r²SCAN+U can choose the wrong magnetic order, or give one to a crystal that really has none."], "caution": "Some of these results are doubtful; see the notes after them.", "structure": {"cell": {"a": 7.111, "b": 10.948, "c": 5.28, "beta": 131.45}, "sites": [["Ca", "4e", 0, 0.1332, 0.25], ["Fe", "4e", 0, 0.5966, 0.25], ["F", "8f", 0.1552, 0.2866, 0.6422], ["F", "8f", 0.2468, 0.4721, 0.2341]], "relaxed_in": "r²SCAN+U (U = 2.5 eV on Fe)", "starting_structure": "a calculated one from the Alexandria database"}, "values": {"conductivity_W_per_m_K": null}, "ground_state": {"method": "r²SCAN+U", "program": "dft", "energy_above_hull_meV_per_atom": 24, "magnetic_order": "ferromagnetic", "kind_of_order_is_decided_in_this_method": false}, "notes_on_the_results": {"notes": ["The conductivity isn't settled, since in displacements as large as thermal motion's at 600 K the cubic forces are 31.3% of the harmonic ones, and we trust force constants of the lattice at rest only up to 30%. The fitted force constants give no imaginary phonon.", "Its phonons' widths are on average 10.6% of their frequencies, where we trust this perturbation theory only up to 8%. The solution itself came to 1.74 W/(m K), as a mean over directions. That and the figures below may be far off, and count as no values. In our tests, crystals that were too anharmonic mostly came out at 0.4 to 0.9 times their measured conductivities, but CuI at 4 times. The force constants were fitted to the forces in 118 randomly displaced supercells, with Born charges found by perturbation theory with PBEsol+U, on the crystal as relaxed in that, with a U of 3.5 eV on Fe.", "By direction, the solution came to 1.90 W/(m K) along a, 1.54 along b and 1.78 along c.", "The heat capacity is 3.11 MJ/(m³ K). In displacements as large as classical thermal motion's, the cubic forces are 31% of the harmonic ones. The strongest bonds set that figure, which says little of a loosely held atom. Over all the modes, most of which carry little heat, the phonons' widths are on average 10.6% of their frequencies. Four-phonon collisions make 18% of the scattering of those that carry the heat.", "Half of the heat is carried by phonons below 69 cm⁻¹, and nine tenths below 250, in a spectrum that reaches 520. Half is carried by free paths of over 3.9 nm, in modes that hold 1.1% of the heat capacity. Half is carried by phonons that are faster than 2.7 km/s, and half by those that live longer than 1.4 ps. These medians follow whichever modes still carry the heat, so more scattering can raise them.", "By frequency, in steps of 50 cm⁻¹ from zero, the shares of the heat are 34, 33, 10, 9, 5, 4 and 2%, with 4% above 350. By branch, counted from the lowest at each wavevector, the first 6 carry 18, 30, 20, 2, 2 and 1%, and the other 30 together 27%.", "These are the 8 modes with the largest shares of the heat on this mesh of 770 wavevectors, each with its number of equivalent wavevectors, its frequency, speed and lifetime, and their joint share: branch 2 at q = (0, 0, 1/11), ×2, 26 cm⁻¹, 3.3 km/s, 18 ps, 2.9%; branch 3 at q = (0, 1/5, 0), ×2, 34 cm⁻¹, 5.5 km/s, 7.5 ps, 2.4%; branch 2 at q = (1/7, 0, −1/11), ×2, 23 cm⁻¹, 3.3 km/s, 17 ps, 2.4%; branch 3 at q = (0, 0, 1/11), ×2, 44 cm⁻¹, 5.4 km/s, 5.4 ps, 2.2%; branch 3 at q = (1/7, 0, 0), ×2, 53 cm⁻¹, 5.7 km/s, 4.7 ps, 2.0%; branch 2 at q = (1/7, 1/5, −1/11), ×4, 30 cm⁻¹, 3.1 km/s, 9.6 ps, 2.0%; branch 3 at q = (1/7, 0, −1/11), ×2, 43 cm⁻¹, 6.1 km/s, 4.0 ps, 1.9%; branch 2 at q = (1/7, 1/5, 0), ×4, 34 cm⁻¹, 3.2 km/s, 7.4 ps, 1.6%. The modes nearest Γ also stand for the longer waves that the mesh misses, so their shares, and those of the lowest frequencies, depend on the mesh. The four-phonon rates are sampled at random, so the lifetime and share of a mode that is scattered mostly that way can be far off.", "It would be 14% higher without four-phonon scattering, the same with one isotope of each element, and the same by relaxation times, which treat every collision as resisting the flow. Tunnelling between modes gives 42% of it, or 0.72 W/(m K), which is left out of the shares of the heat above. Our own correction for the longest sound waves, which phono3py's mesh samples poorly, gives 7% of the conductivity. In grains of 100 nm, whose walls scatter every phonon, it is 1.63 W/(m K), or 94% as much. That includes 0.72 W/(m K) of tunnelling, which was calculated again with the walls' scattering added to the modes' widths. Of the heat in those grains, tunnelling aside, half is carried below 74 cm⁻¹ and nine tenths below 265, and the lowest three branches carry 64%. With tunnelling, the conductivity within such a grain is 1.78 W/(m K) along a, 1.45 along b and 1.66 along c. Tunnelling isn't calculated again for the mean values without four-phonon scattering and with one isotope of each element, but is held at 0.72 W/(m K).", "By the fitted force constants, the lowest optical mode at Γ is 100 cm⁻¹, with 82% of its kinetic energy on F (73% on F1) and 17% on Fe; and the lowest mode of the waves that double the cell, at q = (1/2, 1/2, 1/2), is 62 cm⁻¹, with 50% of its kinetic energy on F (28% on F1 and 22% on F2), 39% on Fe and 11% on Ca. A mode can be low because its atoms are heavy, so these shares needn't show which atom is held most loosely.", "At 600 K its phonons are strongly damped. Heat then also shifts their frequencies, which is left out, and can change the value by a third or more.", "A separate calculation of its harmonic spectrum, by frozen waves, found no imaginary mode at its own wavevectors.", "The remaining notes are on the crystal's structure and ground state.", "The magnetic order is undecided, since the lowest states are too close to rank with confidence."]}, "run_times": {"this_property": ["Drawing of randomly displaced supercells: 2 s on 4 vCPUs (AMD EPYC).", "r²SCAN+U single point, 96 runs (spin-polarised): from 16 s (48 atoms, 6 k-points) to 2.5 min (48 atoms, 2×2×2 k-mesh) on 16 vCPUs, summing to 66 min.", "r²SCAN+U single point, 26 runs (spin-polarised): from 36 s (36 atoms, 4 k-points) to 2.9 min (36 atoms, 6 k-points) on 4 vCPUs (Intel Xeon), summing to 31 min.", "PBEsol+U single point, 5 runs (12 atoms, spin-polarised): from 10 s (36 k-points, light settings) to 40 s (245 k-points) on 4 vCPUs (Intel Xeon), summing to 88 s.", "PBEsol+U search for the lowest filling of the orbitals, 2 runs (12 atoms, 16 k-points, spin-polarised, light settings): 9 to 43 s each on 4 vCPUs (Intel Xeon).", "PBEsol+U relaxation (12 atoms, 75 k-points, spin-polarised, 5 steps): 7 s on 16 vCPUs (AMD EPYC).", "PBEsol+U single point with band energies, 2 runs (12 atoms, 245 k-points, spin-polarised): 12 s (bands at 131 k-points) and 20 s (bands at 20 k-points) on 16 vCPUs.", "PBEsol+U DFPT permittivity and Born charges with their ground state (12 atoms, 75 k-points, spin-polarised): 1.8 min on 16 vCPUs (Intel Xeon).", "phono3py and FourPhonon, phonon Boltzmann transport with three-phonon scattering and randomly sampled four-phonon processes, after a fit of force constants to given forces (12 atoms, 770 three-phonon q-points): 9.5 min on 16 vCPUs (AMD EPYC).", "Together these used 23 vCPU-hours."]}}